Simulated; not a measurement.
{"film": "amorphous InGaZnO₄ of low density (5.53 g/cm³)", "defect": "two H in an oxygen vacancy", "method": "Plane-wave PAW DFT in VASP 6.6.1, with the potentials In_d, Ga_d_GW, Zn, O and H, at 450 eV, in a periodic amorphous cell of about 72 metal atoms, made self-consistent at the one k-point (¼, ¼, ¼). Each run begins with a rough one in PBEsol, which in a charged cell gives a BRMIX warning, as it starts from neutral atoms. Every run is a single point at a structure that r²SCAN relaxed in our DFT code, in a cell that a learned potential had quenched. A defect's structure is a minimum from a search about one site. It needn't be the lowest there, nor its charge the stable one. The cell has one defect for about 100 O, and a uniform background cancels any charge. Its O are matched to the perfect film's by the least movement, which also names any vacant site, and a distance from the defect is from the nearest of that site and its H. r²SCAN and LAK are meta-GGAs, and HSE06 is a screened hybrid. A quadrupole coupling, as NMR sees it, is C_Q = eQV_zz/h, where V_zz is the largest principal value in size of the electric field gradient at the nucleus, with the atoms at rest and no spin. η is that tensor's asymmetry, from 0 to 1, and near 1 the sign of C_Q means little. Q is 2.85783 for ²H, −25.58 for ¹⁷O, 772 for ¹¹⁵In, 107 for ⁷¹Ga and 122 for ⁶⁷Zn, in mb (Pyykkö, Mol. Phys. 116, 1328, 2018), the last good to 8%. The cores are frozen, so their polarisation is left out. The atoms described are any H, any hydroxyl's O, the nearest metal to any H on metal and, where electrons are trapped, the nearby metal or pair of metals whose spheres gain most s electrons in r²SCAN. Beside an H, those must also match the metals that hold the electrons in our DFT code. If that leaves no O or no metal, the most changed one is added, which is that within 4 Å whose 1s level the defect moves most, up or down. In, Ga and Zn count as bonded to O within 2.65, 2.35 and 2.5 Å, and to H within 2.45, 2.2 and 2.25, and H to O within 1.3. Sites with no such form, which can be most of them, give no value. Two sites that lead to one form count once, and a quantity is over those that have it in all its methods.", "film's_making": "The film is modelled by 8 cubic, periodic and stoichiometric cells of 168 atoms, with no surface and no hydrogen of their own. A learned potential cooled each from a melt, at 10 K/ps from 1,900 to 700 K, in a swollen box that it then released, which left it less dense, with wider voids. r²SCAN relaxed the cells to zero pressure, though a cube keeps a shear stress of about 1 GPa, and aged them: it put a vacancy (neutral, and +2) or a proton at each O, or a hydride beside each metal atom, relaxed, undid that and relaxed again, and kept any form that was over 0.04 eV lower with no O–O or metal–metal bond. A wider search can still find lower ones. A sputtered or ALD film isn't made so, and its structure may differ.", "known_errors": "Against PySCF's r²SCAN with all electrons in 11 small molecules, the gradients at In, Ga and Zn were on average 10 to 12% too small with the usual potentials, and 2 to 4% with semicore ones, which free the next s and p shells. With either they were about 4% too small at O, and 3% too large at H. In four cells of amorphous InGaZnO₄, semicore potentials raised In's by 10%, Ga's by 9% and Zn's by 4%. No value here is corrected for that. In five defects' cells with the usual potentials, a cutoff of 600 eV or four k-points moved an element's in r²SCAN by under 1% on average. No larger cell was tried, and no second code has repeated a film.", "lab_check": "Against seven measured couplings of Zn, Ga and O in crystalline oxides and hydroxides, r²SCAN's median miss was 20%, which misses our bar of 15%, LAK's 20% and HSE06's 18%. r²SCAN's were 20 to 26% too small at three Ga, 43% at the one Zn, and up to 17% too large at three O. With semicore potentials, which we tried afterwards, its median miss was 18%. We found none at In or H, or in a film.", "summary_of": "Quadrupole couplings", "density_g/cm³": 5.53, "cells": 8, "the size of ²H's C_Q at a hydroxyl's H at charge +2, in MHz": {"values": 8, "how_many_of_those_are_of_a_form_that": {"leaves a lasting rearrangement of the film": 1}, "mean": {"r²SCAN": 0.241, "LAK": 0.24, "HSE06": 0.242}, "standard_deviation": {"r²SCAN": 0.04, "LAK": 0.041, "HSE06": 0.04}, "least": {"r²SCAN": 0.182, "LAK": 0.18, "HSE06": 0.182}, "most": {"r²SCAN": 0.287, "LAK": 0.287, "HSE06": 0.289}}, "the size of ²H's C_Q at an H on metal at charge +2, in MHz": {"values": 8, "how_many_of_those_are_of_a_form_that": {"leaves a lasting rearrangement of the film": 1}, "mean": {"r²SCAN": 0.059, "LAK": 0.062, "HSE06": 0.061}, "standard_deviation": {"r²SCAN": 0.015, "LAK": 0.016, "HSE06": 0.016}, "least": {"r²SCAN": 0.03, "LAK": 0.031, "HSE06": 0.031}, "most": {"r²SCAN": 0.077, "LAK": 0.079, "HSE06": 0.079}}, "the size of ²H's C_Q at an H on metal at charge 0, in MHz": {"values": 16, "how_many_of_those_are_of_a_form_that": {"leaves a lasting rearrangement of the film": 4, "relaxes to another structure in HSE06": 2}, "mean": {"r²SCAN": 0.067, "LAK": 0.07, "HSE06": 0.069}, "standard_deviation": {"r²SCAN": 0.012, "LAK": 0.012, "HSE06": 0.012}, "least": {"r²SCAN": 0.039, "LAK": 0.041, "HSE06": 0.041}, "most": {"r²SCAN": 0.085, "LAK": 0.087, "HSE06": 0.088}, "mean_by_the_atom's_neighbours,_or_for_a_hydroxyl's_H_by_its_O's": {"GaZn (3 values)": {"r²SCAN": 0.079, "LAK": 0.082, "HSE06": 0.082}, "In (3 values)": {"r²SCAN": 0.066, "LAK": 0.069, "HSE06": 0.066}, "InGa (3 values)": {"r²SCAN": 0.069, "LAK": 0.072, "HSE06": 0.07}, "InZn (4 values)": {"r²SCAN": 0.066, "LAK": 0.069, "HSE06": 0.069}}}, "the size of ¹¹⁵In's C_Q at the nearest metal to an H on metal at charge 0, in MHz": {"values": 6, "how_many_of_those_are_of_a_form_that": {"relaxes to another structure in HSE06": 2}, "mean": {"r²SCAN": 388, "LAK": 382, "HSE06": 406}, "standard_deviation": {"r²SCAN": 207, "LAK": 202, "HSE06": 217}, "least": {"r²SCAN": 107, "LAK": 107, "HSE06": 111}, "most": {"r²SCAN": 612, "LAK": 603, "HSE06": 641}}, "the size of ¹⁷O's C_Q at a hydroxyl's O at charge +2, in MHz": {"values": 8, "how_many_of_those_are_of_a_form_that": {"leaves a lasting rearrangement of the film": 1}, "mean": {"r²SCAN": 5.83, "LAK": 5.92, "HSE06": 5.89}, "standard_deviation": {"r²SCAN": 1.02, "LAK": 0.94, "HSE06": 1.06}, "least": {"r²SCAN": 4.03, "LAK": 4.34, "HSE06": 4.03}, "most": {"r²SCAN": 7.25, "LAK": 7.04, "HSE06": 7.46}}, "the size of ¹⁷O's C_Q at the most changed O within 4 Å at charge 0, in MHz": {"values": 8, "how_many_of_those_are_of_a_form_that": {"leaves a lasting rearrangement of the film": 2, "relaxes to another structure in HSE06": 1}, "mean": {"r²SCAN": 4.09, "LAK": 3.82, "HSE06": 4.24}, "standard_deviation": {"r²SCAN": 1.24, "LAK": 1.11, "HSE06": 1.32}, "least": {"r²SCAN": 2.35, "LAK": 2.3, "HSE06": 2.36}, "most": {"r²SCAN": 5.72, "LAK": 5.35, "HSE06": 5.96}}, "the size of ⁶⁷Zn's C_Q at the nearest metal to an H on metal at charge 0, in MHz": {"values": 4, "how_many_of_those_are_of_a_form_that": {"leaves a lasting rearrangement of the film": 2}, "mean": {"r²SCAN": 21.1, "LAK": 21.3, "HSE06": 21.7}, "standard_deviation": {"r²SCAN": 17.5, "LAK": 17.9, "HSE06": 17.9}, "least": {"r²SCAN": 6.4, "LAK": 6.3, "HSE06": 6.7}, "most": {"r²SCAN": 46.4, "LAK": 47.2, "HSE06": 47.6}}, "the size of ⁷¹Ga's C_Q at the nearest metal to an H on metal at charge +2, in MHz": {"values": 4, "how_many_of_those_are_of_a_form_that": {"leaves a lasting rearrangement of the film": 1}, "mean": {"r²SCAN": 12.3, "LAK": 12.3, "HSE06": 12.8}, "standard_deviation": {"r²SCAN": 3.4, "LAK": 3.4, "HSE06": 3.5}, "least": {"r²SCAN": 7.5, "LAK": 7.5, "HSE06": 7.9}, "most": {"r²SCAN": 15.5, "LAK": 15.5, "HSE06": 16.2}}, "the size of ⁷¹Ga's C_Q at the nearest metal to an H on metal at charge 0, in MHz": {"values": 6, "how_many_of_those_are_of_a_form_that": {"leaves a lasting rearrangement of the film": 2}, "mean": {"r²SCAN": 14.2, "LAK": 14.3, "HSE06": 14.8}, "standard_deviation": {"r²SCAN": 6.3, "LAK": 6.4, "HSE06": 6.4}, "least": {"r²SCAN": 7.2, "LAK": 7.2, "HSE06": 7.8}, "most": {"r²SCAN": 24.4, "LAK": 24.7, "HSE06": 25.2}}}